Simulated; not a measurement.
{"formula": "CaAg4Al8Si", "space_group": "P4mm", "property": "plasma frequency and Fermi velocity", "method": {"name": "r²SCAN", "program": "The DFT code and BoltzTraP2 26.3.1", "known_error": "In our tests on 28 metals, its plasma frequencies missed the measured ones by 13% in the median and were mostly too high, most of all in the magnets Fe and FeSn, at 1.7 and 2.6 times the measured."}, "notes": ["BoltzTraP2 interpolated the bands from 510 irreducible k-points. The sums over the Fermi surface are at 300 K, without spin–orbit coupling. The plasma frequency is Drude's, unscreened. All electrons are taken to have one mean free path λ, which isn't calculated. Correlations that make electrons heavier are left out."], "structure": {"cell": {"a": 4.251, "c": 14.594}, "sites": [["Ca", "1a", 0, 0, 0], ["Ag", "1a", 0, 0, 0.2857], ["Ag", "1a", 0, 0, 0.7015], ["Ag", "1b", 0.5, 0.5, 0.4939], ["Ag", "1b", 0.5, 0.5, 0.9133], ["Al", "2c", 0.5, 0, 0.1855], ["Al", "2c", 0.5, 0, 0.3893], ["Al", "2c", 0.5, 0, 0.5994], ["Al", "2c", 0.5, 0, 0.8067], ["Si", "1b", 0.5, 0.5, 0.0832]], "relaxed_in": "r²SCAN", "starting_structure": "a calculated one, made by putting other elements into a structure from the Materials Project or the Crystallography Open Database and relaxing it with the learned potential PET-OMat"}, "values": {"plasma_frequency_eV": 4.76, "rms_fermi_velocity_1e5_m_per_s": 7.67, "resistivity_times_mean_free_path_1e-16_ohm_m2": 17.9, "lowest_plasma_frequency_eV": 2.84, "highest_plasma_frequency_eV": 5.48, "resistivity_times_mean_free_path_along_best_axis_1e-16_ohm_m2": 14.1, "resistivity_times_mean_free_path_along_worst_axis_1e-16_ohm_m2": 39.7}, "ground_state": {"method": "r²SCAN", "program": "dft", "energy_above_hull_meV_per_atom": 21, "magnetic_order": "none"}, "notes_on_the_results": {"notes": ["The plasma frequency is 5.48 eV in the ab plane and 2.84 along c, with a root mean square of 4.76. On their own k-mesh, these sums have 0.28 states per eV and atom at the Fermi level.", "The resistivity times λ is 14.1 × 10⁻¹⁶ Ω m² in the ab plane and 39.7 along c, with a harmonic mean of 17.9."]}, "run_times": {"this_property": ["r²SCAN single point with band energies, 7 runs (14 atoms, 243 k-points): from 13 s (bands at 44 k-points) to 26 s (bands at 320 k-points) on 16 vCPUs (AMD EPYC), summing to 2.2 min.", "BoltzTraP2, band interpolation and Boltzmann transport, 4 runs (14 atoms, 6 bands): from 5 s (44 irreducible k-points) to 11 s (510 irreducible k-points) on 4 vCPUs (AMD EPYC), summing to 30 s.", "Together these used 38 vCPU-minutes."]}}